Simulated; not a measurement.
{"fragment": "Ni(cyclo[C(CHCH3)CHCHCHCH])(EtCp)", "formula": "NiC14H17", "abbreviations": {"EtCp": "ethylcyclopentadienyl, C7H9"}, "face": "δ-Ni₂Si(100)", "about": "Part of a network of reactions for the thermal atomic layer deposition of Ni2Si on itself. The slab was cut from the crystal at rev-vdW-DF2's lattice (a = 5.016, b = 3.715, c = 7.040 Å), and is 6.9 Å thick, with its lowest 44% of atoms held and Ni outermost. In rev-vdW-DF2 it had the lowest surface energy, by only 1 to 3%, of 57 endings of 9 low-index faces that aren't polar, each in its smallest cell, at chemical potentials midway between those of the film's equilibria with its two neighbouring solids. In rev-vdW-DF2's tests of this slab with Cl, CO and an adatom, a finer k-mesh than the energies' moved an energy of adsorption by up to 0.007 eV (0.5%), a wider cell (where the site was the same) by 0.009 eV (0.7%), and more held layers by 0.07 eV (5.0%), where the percentages are of those energies' mean size. The film is taken to be this form of the crystal, though it may grow in another, or be amorphous.", "method": "Plane-wave PAW DFT. rev-vdW-DF2 made the structures and vibrations, from starts that learned potentials proposed, and r²SCAN+rVV10, optB88-vdW and RPBE are single points on those structures. optB88-vdW is close kin to rev-vdW-DF2, so their agreement shows little, and RPBE has no dispersion, so it binds large fragments too weakly. A star marks what is adsorbed. Each fragment is alone in its cell on a clean face, where a film that grows is crowded and rough. Energies are electronic, with no zero-point energy unless they say so. The slab is Ni72Si36, with its lowest 48 atoms held, in a cell of 1.57 nm² by 25 Å, with a dipole correction. Its k-mesh is 2×2 shifted for structures and 2×2 shifted for energies, which are extrapolated from a Gaussian smearing of 0.2 eV. Each energy had a search for lower electronic states. rev-vdW-DF2's also tested for a magnet, and the other methods have spin only where it found one. Free molecules and solids were relaxed in rev-vdW-DF2 too, in cells and meshes of their own, and each method has one cutoff for them and the slab. Atoms count as bonded within 1.22 times the sum of their covalent radii plus 0.1 Å, and hollows of different stacking aren't told apart. Wavenumbers are with the slab held still, so by the reduced mass the stretch of a bond to one of its atoms is too low, by up to about half where that atom is much the lighter.", "search": "The learned potential PET-MAD relaxed 112 starts, which were made by docking it at random sites. It then tried 96 changes to the lowest. Another learned potential relaxed 144 more starts. DFT relaxed 4 of the proposed structures.", "known_errors": ["Against 9 binding energies of H, O and small molecules on Ru, Rh and Ir, derived from measurements, the mean absolute error was 0.33 eV (29% of the mean size) in rev-vdW-DF2, 0.49 (43%) in r²SCAN+rVV10, 0.33 (29%) in optB88-vdW and 0.29 (25%) in RPBE. In rev-vdW-DF2, all of them were too strong. RPBE's error is mostly that of NH₃ and two alkanes, which it binds too weakly or not at all. In rev-vdW-DF2, 7 differences between them of over 0.2 eV (0.61 on average) were 25% off, and 100% had the right sign. So rev-vdW-DF2 missed our pass mark (0.2 eV and 25%, with differences under 50% off and 85% right in sign). Trends between faces are barely tested. No measured case had a halogen, a precursor or a large ligand, or was on Mo or a compound.", "In all 26 whole reactions that were checked against tabulated enthalpies (of metal halides, carbonyls and RuO₄), all four methods put the way from the gaseous precursor to the film too far uphill, by a mean 1.6 to 1.9 eV a molecule (47% to 57% of the mean size). Their spread doesn't show this error, and how it's shared among the steps is unknown.", "A random 75 early fragments were searched again, about three times as hard and from another seed. In rev-vdW-DF2 that found a state over 0.1 eV lower (3% of a mean formation energy) in 6 of them, by at most 0.8 eV. The larger ones among them had had about 50 to 65 starts on PET-MAD, where later ones have 112."], "first_starts_that_became_something_else_on_PET-MAD": {"Ni(EtCp)* + cyclo[C(CHCH3)CHCHCHCH]*": 4, "Ni(cyclo[C(CHCH3)CHCHCHCH])* + (EtCp)*": 2, "Ni([CH3][CH]1[C]23[CH][CH][CH]12[CH]3)(EtCp)*": 1, "NiH(cyclo[C(CHCH3)CCHCHCH])(EtCp)*": 1}, "formation_energy_eV": {"reaction": "Ni(solid) + 14 CH4(g) → Ni(cyclo[C(CHCH3)CHCHCHCH])(EtCp)* + 19.5 H2(g)", "rev-vdW-DF2": 10.89, "r²SCAN+rVV10": 12.34, "optB88-vdW": 11.07, "RPBE": 15.6, "range": "4.71 eV, 38% of their mean size (1.45 eV without RPBE)", "signs": "agree"}, "in_rev-vdW-DF2": {"bonded": "Ni to 4 Ni and 2 Si; C to 1 Ni (×6); C to 2 Ni (×2)", "bonds_to_the_slab_Å": {"Ni1–Si(s)": [2.31, 2.34], "Ni1–Ni(s)": [2.56, 2.57, 2.6, 2.7], "C9–Ni(s)": [2.05], "C10–Ni(s)": [2.18, 2.3], "C14–Ni(s)": [2.18, 2.26], "C16–Ni(s)": [2.03], "C22–Ni(s)": [2.04], "C24–Ni(s)": [2.12], "C25–Ni(s)": [2.12], "C27–Ni(s)": [2.07]}, "own_bonds_Å": {"C2–C6": 1.53, "C6–C9": 1.52, "C9–C10": 1.46, "Ni1–C12": 2.09, "C10–C12": 1.51, "C12–C14": 1.5, "C9–C16": 1.47, "C14–C16": 1.45, "C18–C22": 1.51, "C22–C24": 1.42, "C24–C25": 1.48, "C25–C27": 1.42, "Ni1–C29": 2.22, "C27–C29": 1.47, "Ni1–C31": 2.12, "C24–C31": 1.47, "C29–C31": 1.41}, "bader_charge_e": -0.73, "bader_charges_e": {"Ni1": 0.12, "C2": 0.02, "C6": 0.06, "C9": -0.09, "C10": -0.18, "C12": -0.14, "C14": -0.17, "C16": -0.13, "C18": 0.03, "C22": -0.09, "C24": -0.08, "C25": -0.12, "C27": -0.11, "C29": -0.09, "C31": -0.12}, "work_function_eV": {"clean": 4.96, "with_it": 3.99}, "d_band_centre_of_the_bonded_atoms_when_clean_eV": -1.53, "largest_move_of_a_slab_atom_Å": 0.61, "wavenumbers_cm-1": "59 70 92 95 105 119 139 158 177 180 184 193 210 226 243 249 259 275 296 332 346 356 394 427 434 540 556 576 617 620 642 705 716 735 743 764 768 782 807 813 840 846 874 875 888 940 951 957 968 980 1007 1022 1027 1035 1044 1050 1076 1107 1166 1176 1179 1238 1240 1250 1269 1278 1318 1320 1345 1347 1354 1362 1400 1415 1418 1428 1441 1447 1466 2873 2902 2929 2933 2933 2964 2992 3003 3005 3021 3032 3034 3049 3089 3100 3104 3118", "poses_and_their_eV_above_it_on_the_structures_mesh": [["Ni to 4 Ni and 2 Si; C to 1 Ni (×6); C to 2 Ni (×2)", 0.0], ["Ni to 4 Ni and 2 Si; C to 1 Ni (×9); C to 2 Ni", 0.01], ["Ni to 4 Ni and 2 Si; C to 2 Ni (×2); C to 1 Ni (×6)", 0.06], ["Ni to 4 Ni and 2 Si; C to 1 Ni (×9); H to 1 Ni; C to 2 Ni", 0.11]], "structure_Å": "Ni1 0.00 0.00 0.59; C2 -5.09 -2.63 2.97; H3 -5.62 -2.54 2.01; H4 -4.83 -1.61 3.29; H5 -5.79 -3.04 3.71; C6 -3.86 -3.52 2.85; H7 -3.40 -3.62 3.86; H8 -4.17 -4.54 2.56; C9 -2.76 -3.06 1.91; C10 -2.41 -1.67 1.65; H11 -3.00 -0.87 2.12; C12 -0.90 -1.54 1.66; H13 -0.57 -1.07 2.60; C14 -0.40 -2.96 1.63; H15 0.57 -3.18 2.10; C16 -1.52 -3.84 1.85; H17 -1.45 -4.78 2.42; C18 4.13 0.60 2.74; H19 5.19 0.56 2.46; H20 3.67 -0.36 2.45; H21 4.08 0.69 3.84; C22 3.45 1.78 2.09; H23 3.98 2.74 2.18; C24 2.04 1.87 1.95; C25 1.26 3.13 1.86; H26 1.72 4.10 2.01; C27 -0.11 2.82 2.10; H28 -0.86 3.52 2.45; C29 -0.21 1.37 2.32; H30 -1.09 0.92 2.78; C31 1.07 0.80 2.24; H32 1.38 -0.15 2.68; Ni(s) -0.32 -0.57 -1.89; Ni(s) 1.01 1.52 -1.40; Si(s) 1.92 -0.50 -0.66; Si(s) -1.23 1.50 -0.68; Ni(s) 0.58 -2.36 -0.32; Ni(s) -2.35 -0.52 -0.34; Ni(s) -3.55 -2.63 0.07; Ni(s) -0.79 -4.41 0.05; Ni(s) 3.03 1.49 0.12; Ni(s) 0.09 3.33 0.10"}, "notes_on_the_results": {"doubts": ["It has a ring that lies on the slab, and holds its Ni by only one carbon, so it's well on the way to splitting."]}, "run_times": ["a search for a fragment's poses with the learned potential PET-MAD (140 atoms): 2,216 s on 16 vCPUs (Intel Xeon).", "relaxations with a learned potential, and not DFT (140 atoms): 37 s on one shared H100.", "rev-vdW-DF2 relaxation of a slab, 5 runs (108 to 140 atoms): 70 to 693 s each on 16 vCPUs (AMD EPYC, Intel Xeon).", "rev-vdW-DF2 single point on a slab, with a search for lower electronic states, 4 runs (108 to 140 atoms): 65 to 980 s each on 16 vCPUs (AMD EPYC, Intel Xeon).", "r²SCAN+rVV10 single point on a slab, with a search for lower electronic states, 2 runs (108 to 140 atoms): 258 to 272 s each on 16 vCPUs (AMD EPYC).", "optB88-vdW single point on a slab, with a search for lower electronic states, 2 runs (108 to 140 atoms): 76 to 92 s each on 16 vCPUs (AMD EPYC).", "RPBE single point on a slab, with a search for lower electronic states, 2 runs (108 to 140 atoms): 70 to 105 s each on 16 vCPUs (AMD EPYC, Intel Xeon).", "rev-vdW-DF2 force constants of an adsorbate by finite differences in the DFT code, 6 runs (140 atoms): 829 to 3,299 s each on 16 vCPUs (AMD EPYC, Intel Xeon)."]}